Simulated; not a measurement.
{"formula": "PbSeO4", "space_group": "P2_1/c", "property": "relaxed structure and formation energy", "method": {"name": "r²SCAN", "program": "dft", "known_error": "On oxides and halides in our tests, it missed measured formation enthalpies by 0.07 eV per atom and volumes by 1% on average. Its competing phases and elements may have used any of our builds. Put on one zero, their energies agreed within 0.13 meV per atom in nine of ten, but about one magnetic run in fifty ended in another state."}, "notes": ["A learned potential took the relaxation's first steps, and DFT finished it. No distortion of lower symmetry was looked for, except any that an order of spins or orbitals brings, so the crystal may be unstable against one.", "The values with spin–orbit coupling rest on a further run, with no atom moved. All the others leave it out. In our tests on four compounds of Pb, formation energies lay 0.12 eV per atom below measured enthalpies on average without the coupling, and 0.03 below with it.", "The hull is built from a list of measured and predicted phases of these elements, in the same method. Most of those were relaxed by a learned potential and then loosely by DFT, which in a few left the potential's cell as it was.", "Without spin–orbit coupling, which lowers free atoms of Tl, Pb, Bi and Po, the cohesive energy is too high.", "A label such as O1 counts that element's sites, in the structure's order.", "The formation energy is relative to fcc Pb, trigonal Se and O₂ molecules.", "The gap in r²SCAN is typically 20 to 30% too narrow, by our tests.", "With spin–orbit coupling a gap in r²SCAN is usually too narrow, so it needn't be nearer the real one than the gap without."], "values": {"formation_energy_eV_per_atom": -1.043, "energy_above_hull_meV_per_atom": 0, "cohesive_energy_eV_per_atom": 3.83, "band_gap_eV": 4.07, "gap_is_direct": false, "least_direct_gap_eV": 4.17, "density_g_per_cm3": 6.42, "volume_Å3_per_atom": 15.09, "magnetic_order": "none", "formation_energy_with_spin_orbit_eV_per_atom": -0.978, "band_gap_with_spin_orbit_eV": 3.82, "least_direct_gap_with_spin_orbit_eV": 3.91, "dimensions_of_bonding": 3, "is_polar": false, "nearest_neighbours_Å": {"Se–O": 1.64, "Pb–O": 2.56}, "neighbours": {"Pb": "8 O at 2.56 to 2.83 Å [1 more O at 3.20 Å]", "Se": "4 O (1 at 1.64, 2 at 1.65 and 1 at 1.66 Å) [SeO₄ tetrahedron, angles 103 to 113°]", "O1": "1 Se at 1.65 Å and 2 Pb at 2.60 and 2.83 Å", "O2": "1 Se at 1.64 Å and 2 Pb at 2.68 and 2.74 Å", "O3": "1 Se at 1.66 Å and 2 Pb at 2.56 and 2.62 Å", "O4": "1 Se at 1.65 Å and 2 Pb at 2.58 and 2.71 Å"}, "lowest_mixture_of_other_formulas": [{"formula": "Pb2O(SeO4)", "space_group": "C2/m", "share_of_atoms": 0.444, "formation_energy_eV_per_atom": -1.119, "structure_is_by_analogy": true}, {"formula": "PbSe2O5", "space_group": "P2_1/c", "share_of_atoms": 0.444, "formation_energy_eV_per_atom": -0.983, "structure_is_from": "the Materials Project"}, {"formula": "O2", "space_group": "C2/m", "share_of_atoms": 0.111, "formation_energy_eV_per_atom": -0.028, "structure_is_from": "the Materials Project"}], "energy_above_that_mixture_meV_per_atom": -106}, "measured": ["Measured at an unlisted temperature: a = 6.954 Å, b = 7.407 Å, c = 8.770 Å and β = 127.41° (Effenberger and Pertlik, Zeitschrift für Kristallographie, 1986; COD 9014223). The relaxed volume is 0.9% larger. In the measured cell, the relaxed fractional coordinates put every atom within 0.04 Å of its measured place.", "Measured: band gap 4.3 eV (powder, diffuse reflectance).", "Measured: density 6.48 g/cm³ (monoclinic, X-ray diffraction).", "Measured: density 6.37 g/cm³ (293 K).", "Measured: formation enthalpy -609.2 kJ/mol (298 K).", "Measured: volume 14.95 Å³/atom (diffraction)."], "structure": {"cell": {"a": 6.972, "b": 7.429, "c": 8.79, "beta": 127.31}, "sites": [["Pb", "4e", 0.1887, 0.1474, 0.285], ["Se", "4e", 0.3147, 0.6639, 0.1957], ["O", "4e", 0.136, 0.6582, 0.6193], ["O", "4e", 0.1883, 0.5039, 0.2359], ["O", "4e", 0.3462, 0.609, 0.0285], ["O", "4e", 0.4063, 0.207, 0.1178]], "relaxed_in": "r²SCAN", "before_relaxation": {"source": "a measured one from the Crystallography Open Database", "space_group": "P2_1/c", "cell": {"a": 6.954, "b": 7.407, "c": 8.77, "beta": 127.41}, "sites": [["Pb", "4e", 0.1859, 0.1493, 0.284], ["Se", "4e", 0.314, 0.6636, 0.1959], ["O", "4e", 0.1338, 0.6604, 0.6196], ["O", "4e", 0.1907, 0.5057, 0.2397], ["O", "4e", 0.3401, 0.6102, 0.0252], ["O", "4e", 0.4075, 0.2083, 0.1194]]}}, "notes_on_the_results": {"notes": ["Through its 8 O, Pb shares edges with 2 Pb and 1 Se, and corners with 4 Pb and 6 Se. Through its 4 O, Se shares an edge with 1 Pb, and corners with 6 Pb.", "Another structure of this formula, in space group Pnma, lies 16 meV per atom above the crystal.", "The relaxed crystal is itself among the listed phases, one from the Materials Project, and the Materials Project or the COD lists a sample in its space group.", "No moments survive from a start with parallel spins.", "The band gap is indirect, from the zone-boundary point k = (0.5, 0, 0) to the zone-boundary point k = (0.5, 0.5, 0). The least direct gap lies at the zone-boundary point k = (0.5, 0.5, 0). Here k is in the reciprocal axes of the conventional cell."]}, "run_times": {"relaxation_and_ground_state": ["r²SCAN single point, 2 runs (24 atoms): 20 s (3×3×3 k-mesh) and 45 s (30 k-points, spin-polarised) on 4 vCPUs (Intel Xeon).", "r²SCAN relaxation (24 atoms, 30 k-points, 8 steps): 45 s on 4 vCPUs (Intel Xeon 6975P-C).", "r²SCAN relaxation (24 atoms, 120 k-points, 2 steps): 14 s on 16 vCPUs (AMD EPYC).", "r²SCAN single point with band energies (24 atoms, 30 k-points, bands at 88 k-points): 3 s on one H100 GPU.", "r²SCAN single point with band energies, 2 runs (24 atoms, 30 k-points): 13 s (bands at 8 k-points) and 23 s (bands at 21 k-points) on 4 vCPUs (Intel Xeon).", "r²SCAN+SOC single point with band energies (24 atoms, 3×3×3 k-mesh, bands at 14 k-points): 81 s on 4 vCPUs (Intel Xeon Platinum 8488C).", "r²SCAN+SOC single point with band energies (24 atoms, 3×3×3 k-mesh, with a search for the band edges over many further k-points): 19 s on 16 vCPUs (AMD EPYC).", "Together these used 24 vCPU-minutes and 3 s of an H100."]}}